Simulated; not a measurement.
{"series": "recombinative desorption, as the cover of the other sites changes (reaction: Cl* + H* → HCl(g); crystal: Si₀.₅Ge₀.₅; face: (001)-2×1; strain: that of growth on Si; at neighbouring atoms of two dimers in one row (Ge–Cl and Ge–H))", "what_changes": "the cover of the other sites", "about": "These values are gathered from the members' own records, and the series may have further members that aren't given here. A pair of members is compared in the methods that have both. The methods disagree on it if two put it in opposite orders, each by more than any stated margin, and it's otherwise too close to tell if one is within that margin. Signs are counted likewise. A percentage is null where the mean size is within the margin. Agreement between methods doesn't show that they're right.", "quantities": [{"quantity": "the largest rise on the whole way from the reactants to the products, any desorption included, in eV", "methods_and_checks": ["Plane-wave PAW DFT on slabs in the DFT code, with no zero-point terms. A learned potential proposed the structures, r²SCAN+rVV10 converged them, and any other method is a single point on those. This sort of step missed our check against measurements. Against 6 measured barriers to the desorption of H₂ from Si, Ge and diamond, and of HCl and HBr from Ge, with zero-point terms added and the lowest of our mechanisms for each, r²SCAN+rVV10 was off by 0.33 eV on average (15% of their mean size), and too high in 4. On the same structures the error was 0.34 eV (15%) in HSE06-D3(BJ), 0.43 eV (19%) in rev-vdW-DF2, 0.49 eV (21%) in RPBE. Of 8 differences over 0.3 eV between those cases, r²SCAN+rVV10 had the right sign in 8, and was off by 0.63 eV (39%) on average. Most of the references rest on desorption peaks with an assumed prefactor, and are uncertain by about 15%. The largest misses, on diamond, are each for one mechanism. RPBE has no dispersion term, so can put a state that dispersion binds, as it does a large adsorbed molecule, far too high. The methods' agreement is therefore also counted without it."], "members": [{"member": "H", "note": "No saddle was found. Its own record lists a doubt.", "r²SCAN+rVV10": 2.44, "HSE06-D3(BJ)": 2.48, "rev-vdW-DF2": 2.27, "RPBE": 2.0}, {"member": "none", "note": "Its own record lists a doubt.", "r²SCAN+rVV10": 1.73, "HSE06-D3(BJ)": 1.67, "rev-vdW-DF2": 1.43, "RPBE": 1.11}], "agreement": {"margin": 0.03, "all methods but RPBE": {"on_each_member's_sign": {"agree": 2, "disagree": 0}, "on_each_pair's_order": {"agree": 1, "disagree": 0}}, "all methods": {"on_each_member's_sign": {"agree": 2, "disagree": 0}, "on_each_pair's_order": {"agree": 1, "disagree": 0}}, "HSE06-D3(BJ) against r²SCAN+rVV10": {"on_each_member's_sign": {"agree": 2, "disagree": 0}, "on_each_pair's_order": {"agree": 1, "disagree": 0}, "mean_difference": -0.01, "mean_absolute_difference_as_percent_of_the_mean_size": 2.4, "mean_absolute_difference_in_changes_between_members_as_percent_of_their_mean_size": 14.1}, "rev-vdW-DF2 against r²SCAN+rVV10": {"on_each_member's_sign": {"agree": 2, "disagree": 0}, "on_each_pair's_order": {"agree": 1, "disagree": 0}, "mean_difference": -0.235, "mean_absolute_difference_as_percent_of_the_mean_size": 11.3, "mean_absolute_difference_in_changes_between_members_as_percent_of_their_mean_size": 18.3}, "RPBE against r²SCAN+rVV10": {"on_each_member's_sign": {"agree": 2, "disagree": 0}, "on_each_pair's_order": {"agree": 1, "disagree": 0}, "mean_difference": -0.53, "mean_absolute_difference_as_percent_of_the_mean_size": 25.4, "mean_absolute_difference_in_changes_between_members_as_percent_of_their_mean_size": 25.4}}}, {"quantity": "the reaction energy, in eV", "methods_and_checks": ["Plane-wave PAW DFT on slabs in the DFT code, with no zero-point terms. A learned potential proposed the structures, r²SCAN+rVV10 converged them, and any other method is a single point on those. This sort of step missed our check against measurements. Against 6 measured barriers to the desorption of H₂ from Si, Ge and diamond, and of HCl and HBr from Ge, with zero-point terms added and the lowest of our mechanisms for each, r²SCAN+rVV10 was off by 0.33 eV on average (15% of their mean size), and too high in 4. On the same structures the error was 0.34 eV (15%) in HSE06-D3(BJ), 0.43 eV (19%) in rev-vdW-DF2, 0.49 eV (21%) in RPBE. Of 8 differences over 0.3 eV between those cases, r²SCAN+rVV10 had the right sign in 8, and was off by 0.63 eV (39%) on average. Most of the references rest on desorption peaks with an assumed prefactor, and are uncertain by about 15%. The largest misses, on diamond, are each for one mechanism. RPBE has no dispersion term, so can put a state that dispersion binds, as it does a large adsorbed molecule, far too high. The methods' agreement is therefore also counted without it."], "members": [{"member": "H", "note": "Its own record lists a doubt.", "r²SCAN+rVV10": 2.44, "HSE06-D3(BJ)": 2.48, "rev-vdW-DF2": 2.27, "RPBE": 1.96}, {"member": "none", "note": "Its own record lists a doubt.", "r²SCAN+rVV10": 1.73, "HSE06-D3(BJ)": 1.67, "rev-vdW-DF2": 1.43, "RPBE": 1.07}], "agreement": {"margin": 0.03, "all methods but RPBE": {"on_each_member's_sign": {"agree": 2, "disagree": 0}, "on_each_pair's_order": {"agree": 1, "disagree": 0}}, "all methods": {"on_each_member's_sign": {"agree": 2, "disagree": 0}, "on_each_pair's_order": {"agree": 1, "disagree": 0}}, "HSE06-D3(BJ) against r²SCAN+rVV10": {"on_each_member's_sign": {"agree": 2, "disagree": 0}, "on_each_pair's_order": {"agree": 1, "disagree": 0}, "mean_difference": -0.01, "mean_absolute_difference_as_percent_of_the_mean_size": 2.4, "mean_absolute_difference_in_changes_between_members_as_percent_of_their_mean_size": 14.1}, "rev-vdW-DF2 against r²SCAN+rVV10": {"on_each_member's_sign": {"agree": 2, "disagree": 0}, "on_each_pair's_order": {"agree": 1, "disagree": 0}, "mean_difference": -0.235, "mean_absolute_difference_as_percent_of_the_mean_size": 11.3, "mean_absolute_difference_in_changes_between_members_as_percent_of_their_mean_size": 18.3}, "RPBE against r²SCAN+rVV10": {"on_each_member's_sign": {"agree": 2, "disagree": 0}, "on_each_pair's_order": {"agree": 1, "disagree": 0}, "mean_difference": -0.57, "mean_absolute_difference_as_percent_of_the_mean_size": 27.3, "mean_absolute_difference_in_changes_between_members_as_percent_of_their_mean_size": 25.4}}}]}